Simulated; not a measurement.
{"subject": "A step of wet etching: the W–O bond of WO₂(OH)–OWO₂OH, attacked in water by OH⁻, with 1 further water molecule", "context": "The cluster is a free molecule that stands for one site of WO₃, as on the metal in an oxidising bath, with no lattice to hold it. A metal starts with at most four neighbours here, fewer than it has in many solids, and so may react far more easily than its film. Its levels include its uptake of water, which is taken to be fast, so they aren't like for like with a nonmetal's. It can take up only the case's own few waters, which it shares with any second metal, so it may still have too few. The etchant is met in TMAH, KOH and ammonia baths. Clusters and etchants are crossed systematically, so this needn't be a workable etch, and one step's rate isn't a film's etch rate.", "cluster_smiles": "[O]=[W](=[O])([OH])[O:2][W:1](=[O])(=[O])[OH]", "etchant_smiles": "[OH-:3]", "numbered_atoms": "1 is the centre, 2 leaves it, and 3 or an atom like it attacks. Protons on N, O, S and halogens are free to move, so the names are of the starting forms.", "total_charge": -1, "method": {"search": "A learned potential (OrbMol-v2), with a correction for the solvent that we fitted to DFT, searched at random for the complexes, intermediates and saddles, with protons passing directly or by way of the other molecules. It kept only paths on which the named etchant breaks the named bond, though a water may bind the centre too, and which leave the cluster's other bonds whole. So an attack by another of the molecules, on another bond or on a capping group may be faster. It also left out structures with a further bridge to a metal, which can be much lower. Most of that search ran on a quicker network that we taught to copy the potential, which then refined the lowest. A second search tried more of the waters on each metal, and other ways of sharing them and their protons, at the minima and saddles of the likelier paths, and a third did so again at those that then seemed to decide the barrier. DFT converged those that seemed clearly lower, and ωB97M-V chose among them. B3LYP-D4 binds each of a metal's ligands about 10 kJ/mol more weakly than ωB97M-V. That, and its liking for H₃O⁺, were then allowed for in choosing those forms, the paths and the side wells. All structures are closed shells, so no path by way of radicals, or of the solid's own electrons and holes, was searched.", "structures_and_vibrations": "B3LYP-D4 in PySCF, in a C-PCM continuum of water with SMD's radii (but at least 2 Å for metals), then converged the lowest candidates, followed each saddle downhill to both its ends by relaxations in short steps, and gave the vibrations, by differences of its forces. Its basis is def2-SVP on H to F, and def2-TZVP on heavier atoms without the main groups' f functions, with diffuse functions on N, chalcogens and halogens. Every structure, vibration and energy here is from DFT or beyond. ", "energies": "Final energies are single points by PySCF, in the def2-TZVPD basis with density fitting, in SMD's continuum of water at 25 °C, with SMD18's radii for Br and I and at least 2 Å for each metal. Elements past Kr have def2's scalar-relativistic core potentials, and there is no other relativity, no spin–orbit coupling and no counterpoise correction. The second continuum is C-PCM, with 1.2 times the van der Waals radii (1.32 Å for H, and at least 2.4 Å for metals) and no surface tensions. The values in a vacuum are on the same structures. There most ions with two or more negative charges don't bind their last electrons, which only the basis holds in. CCSD(T) is a composite estimate of its basis limit in a vacuum, with ωB97M-V's solvation energy added: Hartree–Fock in quadruple zeta, MP2's correlation extrapolated from triple and quadruple zeta (both by PySCF), and Psi4's DLPNO-CCSD(T) less its local MP2 in triple zeta, with its normal cut-offs, but for a tight one on pairs and looser ones on triples. The bases are jun-cc-pV(n+d)Z for H, B to F and Al to Cl, cc-pwCVnZ for the d block, and aug-cc-pwCVnZ less its highest diffuse shell for the heavier p block, with core potentials from Cu on. The d block's outer cores and the heavier p block's d shells are correlated, and other cores are frozen. On 14 small reactions of ours, the local approximation was 0.014 eV (0.6% of their mean size) from canonical CCSD(T) on average, and at most 0.04 eV (3%), and bound every complex a little too weakly.", "charges_and_bond_orders": "Charges, Wiberg's bond orders (both in intrinsic atomic orbitals) and frontier levels are ωB97M-V's in SMD. Atoms are numbered by their lines in that point's own structure, and angles are in degrees.", "free_energies": "A free energy adds to each method's energy the zero-point and thermal terms of a rigid rotor and harmonic oscillator, with Grimme's free-rotor entropy for soft modes, at 1 mol/L. Each state is the lowest arrangement that was found for it, with no symmetry number or entropy of conformers, so values are for one bond. Changes of conformer and of hydrogen bonds, the moves of protons away from an intermediate's centre or within the reactants' and products' complexes, and a metal's uptake of water are all taken to be fast.", "barriers_and_rates": "The barrier is the largest rise in free energy along the path, from the separate reactants, their complex, or any intermediate that is reached before that rise's top. B3LYP-D4, with estimated thermal terms, judges which minima off the path are so reached. But where such a minimum seemed deep enough to raise the barrier, and its way in lay within about 30 kJ/mol of that top, ωB97M-V at 25 °C settles it for all methods. Every method's barrier is along the path that is lowest by ωB97M-V, which needn't be its own lowest. Rates are Eyring's, with no tunnelling or recrossing. The continuum is that of pure water at 25 °C at every temperature, which is a rough stand-in for a hot or concentrated bath, and its own entropy is counted in the energy. Bringing molecules together costs a gas's entropy here, so a barrier from the separate reactants probably grows too fast with temperature, by roughly 15 kJ/mol in 100 K, and these rates give no reliable activation energy."}, "known_errors": "These calculations missed their check against measurements, in every method. On 31 measured rates of molecules in water, ωB97M-V's barriers are 13 kJ/mol (17%) off on average, which is over a hundredfold in rate. It orders 49 of 53 clearly different pairs of molecules' rates rightly, but its differences are about as far off as the measured ones are large. Against 19 etch rates of Si, Ge and their compounds, each taken as one site's barrier, it's 27 kJ/mol (30%) off, and orders only 16 of 21 clear pairs rightly, so it doesn't predict selectivities. Its 22 activation energies are 30 kJ/mol (51%) too low on average. No molecule tested an oxidation, fluoride's attack on Si, or any bond of Si or Ge but Si–O, and nothing tested HfO₂, ZrO₂, a low-k film or any III–V compound but AlN. For metals, ωB97M-V's barriers are 15 kJ/mol (29%) too low on average for eight exchanges on dissolved Al and Ga. Against nine etch rates of metals' oxides they are 44 (54%) too low, and order only 8 of 14 clear pairs rightly. The continuum alone hydrates a small ion too weakly, so with few waters the separate reactants lie too high, by tens of kJ/mol where there are none, and the levels above them are too low. The barrier can still be much higher, with so little water to carry a proton or hydrate the group that leaves. Water's own path also runs in such a bath, so a barrier above water's doesn't mean that this etchant slows the step. In our own tests, three new searches in place of the one, with an earlier and less thorough way of following them up, moved 102 barriers by 4 kJ/mol (6%) on average, 13 of them by over 10, and by at most 26. Converging and vibrating the structures again in a triple-zeta basis on every atom moved 21 smaller cases' barriers by 1.2 kJ/mol (1.4%) on average, and by at most 4. The forces leave out the grid's response. Adding it, on a finer grid, moved 34 structures' free energies by 0.3 kJ/mol on average (0.4% of a typical barrier), and by at most 3.", "separate_reactants": {"about": "The zero of every level is the cluster alone at 1 mol/L, and the etchant together with its waters at 1 mol/L, each in the continuum. Its metal has taken up no more water there, so the other levels include any that it then binds.", "cluster": {"centre": "W6", "centre's_charge": 2.16, "centre's_neighbours": [{"atoms": "W6–O5", "group": "O(W), which leaves", "length_ang": 1.892, "bond_order": 0.8, "charge": -0.81, "hydrogen_bonds_accepted": 0}, {"atoms": "W6–O7", "group": "OH", "length_ang": 1.877, "bond_order": 0.91, "charge": -0.78, "hydrogen_bonds_accepted": 0, "angle_from_the_leaving_atom": 113}, {"atoms": "W6–O8", "group": "O", "length_ang": 1.726, "bond_order": 1.68, "charge": -0.71, "hydrogen_bonds_accepted": 0, "angle_from_the_leaving_atom": 110}, {"atoms": "W6–O9", "group": "O", "length_ang": 1.725, "bond_order": 1.69, "charge": -0.71, "hydrogen_bonds_accepted": 0, "angle_from_the_leaving_atom": 109}], "highest_filled_eV": -11.31, "lowest_empty_eV": 0.129, "imaginary_modes_counted_as_real_per_cm": ["20i"]}, "etchant_with_its_waters": {"molecules": "OH⁻ + H₂O", "highest_filled_eV": -9.357}}, "mechanism": "hydrolysis, in which the metal's uptake of water isn't counted as a step of its own", "lowest_path_found": [{"point": "the reactants' complex", "molecules": "W₂H₅O₉⁻", "free_energy_at_25_C_kJ_per_mol": {"ωB97M-V": -130.7, "PBE0-D3(BJ)": -122.7, "r²SCAN-D4": -135.7, "LC-ωPBE-D3(BJ)": -126.3, "ωB97M-V in C-PCM": -180.7}, "energy_without_thermal_terms_by_ωB97M-V_kJ_per_mol": -205.2, "centre": "W6", "centre's_charge": 2.05, "centre's_neighbours": [{"atoms": "W6–O5", "group": "O(W), which leaves", "length_ang": 1.956, "bond_order": 0.68, "charge": -0.85, "hydrogen_bonds_accepted": 0}, {"atoms": "W6–O7", "group": "O", "length_ang": 1.734, "bond_order": 1.68, "charge": -0.7, "hydrogen_bonds_accepted": 0, "angle_from_the_leaving_atom": 99}, {"atoms": "W6–O8", "group": "O", "length_ang": 1.737, "bond_order": 1.65, "charge": -0.73, "hydrogen_bonds_accepted": 0, "angle_from_the_leaving_atom": 98}, {"atoms": "W6–O9", "group": "OH₂", "length_ang": 2.384, "bond_order": 0.2, "charge": -0.75, "hydrogen_bonds_accepted": 0, "angle_from_the_leaving_atom": 81}, {"atoms": "W6–O10", "group": "OH", "length_ang": 1.934, "bond_order": 0.77, "charge": -0.83, "hydrogen_bonds_accepted": 0, "angle_from_the_leaving_atom": 152}, {"atoms": "W6–O11", "group": "OH₂", "length_ang": 2.355, "bond_order": 0.21, "charge": -0.74, "hydrogen_bonds_accepted": 0, "angle_from_the_leaving_atom": 79}]}, {"point": "saddle 1", "what": "Between the two ends of its descents, W6–O5 breaks.", "unstable_mode_per_cm": "81i", "that_mode_mostly_changes": ["O5–W6"], "free_energy_at_25_C_kJ_per_mol": {"ωB97M-V": -99.6, "PBE0-D3(BJ)": -105.7, "r²SCAN-D4": -111.5, "LC-ωPBE-D3(BJ)": -96.9, "ωB97M-V in C-PCM": -151.0}, "energy_without_thermal_terms_by_ωB97M-V_kJ_per_mol": -166.5, "centre": "W6", "centre's_charge": 2.13, "centre's_neighbours": [{"atoms": "W6–O5", "group": "O(W), which leaves", "length_ang": 2.938, "bond_order": 0.06, "charge": -0.84, "hydrogen_bonds_accepted": 1}, {"atoms": "W6–O7", "group": "O", "length_ang": 1.744, "bond_order": 1.54, "charge": -0.75, "hydrogen_bonds_accepted": 1, "angle_from_the_leaving_atom": 79}, {"atoms": "W6–O8", "group": "O", "length_ang": 1.73, "bond_order": 1.68, "charge": -0.71, "hydrogen_bonds_accepted": 0, "angle_from_the_leaving_atom": 168}, {"atoms": "W6–O9", "group": "OH", "length_ang": 1.859, "bond_order": 0.97, "charge": -0.79, "hydrogen_bonds_accepted": 0, "angle_from_the_leaving_atom": 80}, {"atoms": "W6–O10", "group": "OH", "length_ang": 1.894, "bond_order": 0.87, "charge": -0.81, "hydrogen_bonds_accepted": 0, "angle_from_the_leaving_atom": 63}]}, {"point": "the products' complex", "molecules": "WHO₄⁻ + WH₂O₄ + H₂O", "free_energy_at_25_C_kJ_per_mol": {"ωB97M-V": -105.1, "PBE0-D3(BJ)": -117.7, "r²SCAN-D4": -119.5, "LC-ωPBE-D3(BJ)": -105.8, "ωB97M-V in C-PCM": -144.7}, "energy_without_thermal_terms_by_ωB97M-V_kJ_per_mol": -168.6, "centre": "W6", "centre's_charge": 2.15, "centre's_neighbours": [{"atoms": "W6–O5", "group": "O(W), which leaves", "length_ang": 4.411, "bond_order": 0, "charge": -0.84, "hydrogen_bonds_accepted": 1}, {"atoms": "W6–O7", "group": "O", "length_ang": 1.747, "bond_order": 1.53, "charge": -0.76, "hydrogen_bonds_accepted": 1}, {"atoms": "W6–O8", "group": "O", "length_ang": 1.737, "bond_order": 1.63, "charge": -0.75, "hydrogen_bonds_accepted": 0}, {"atoms": "W6–O9", "group": "OH", "length_ang": 1.855, "bond_order": 0.98, "charge": -0.8, "hydrogen_bonds_accepted": 0}, {"atoms": "W6–O10", "group": "OH", "length_ang": 1.862, "bond_order": 0.95, "charge": -0.8, "hydrogen_bonds_accepted": 0}]}], "barrier": {"at_25_C_kJ_per_mol": {"ωB97M-V": 31.1, "PBE0-D3(BJ)": 17.0, "r²SCAN-D4": 24.2, "LC-ωPBE-D3(BJ)": 29.4, "ωB97M-V in C-PCM": 36.0}, "range_over_the_methods_kJ_per_mol": 19.0, "that_range_as_percent_of_ωB97M-V's_barrier": 61, "by_ωB97M-V_it_runs": "from the reactants' complex to saddle 1", "its_parts_by_ωB97M-V_kJ_per_mol": {"energy_in_a_vacuum": -21.7, "the_continuum": 60.4, "zero_point_energy": -8.2, "thermal_enthalpy": -2.6, "minus_T_times_entropy": 3.2}, "the_same_rise_by_the_structures'_B3LYP-D4_kJ_per_mol": 19.9}, "rates": [{"celsius": 25, "barrier_by_ωB97M-V_kJ_per_mol": 31.1, "log10_of_the_rate_per_second_with_1_mol_per_L_of_etchant": {"ωB97M-V": 7.3, "PBE0-D3(BJ)": 9.8, "r²SCAN-D4": 8.5, "LC-ωPBE-D3(BJ)": 7.6, "ωB97M-V in C-PCM": 6.5}}, {"celsius": 80, "barrier_by_ωB97M-V_kJ_per_mol": 32.1, "log10_of_the_rate_per_second_with_1_mol_per_L_of_etchant": {"ωB97M-V": 8.1, "PBE0-D3(BJ)": 10.2, "r²SCAN-D4": 9.1, "LC-ωPBE-D3(BJ)": 8.4, "ωB97M-V in C-PCM": 7.5}}], "net_reaction": {"about": "That bond's reaction with the neutral reagent, between separate molecules in the continuum with no explicit water, each at 1 mol/L but for water, which is pure. Against eight measured equilibria, ωB97M-V's net reactions are 28 kJ/mol (109%) too favourable for the four in which HF replaces a borate's OH, and 6 (47%) off on average for the rest.", "smiles": "O + [O]=[W](=[O])([OH])[O][W](=[O])(=[O])[OH] >> [O]=[W](=[O])([OH])[OH] + [O]=[W](=[O])([OH])[OH]", "free_energy_at_25_C_kJ_per_mol": {"ωB97M-V": 1.2, "PBE0-D3(BJ)": 3.6, "r²SCAN-D4": 1.2, "LC-ωPBE-D3(BJ)": 4.3, "CCSD(T)": 12.2, "ωB97M-V in C-PCM": -3.8}, "energy_without_thermal_terms_by_ωB97M-V_kJ_per_mol": 19.2}, "starts_in_the_search": 11884, "series": ["MO₂(OH)–OMO₂OH, in which what changes is the element M", "WO₂(OH)–OWO₂OH with each etchant"], "structures_ang": {"the separate cluster": ["O -0.228 2.588 -0.839", "W -0.956 1.049 -1.123", "O -0.570 0.574 -2.736", "O -2.811 1.260 -0.918", "O -0.239 -0.227 0.076", "W 1.154 -0.671 1.278", "O 2.332 -1.953 0.576", "O 2.083 0.738 1.639", "O 0.449 -1.233 2.748", "H -3.438 0.774 -1.482", "H 2.223 -2.899 0.780"], "the reactants' complex": ["O -0.169 3.878 1.125", "W 0.188 2.387 0.255", "O 1.928 2.223 -0.028", "O -0.644 2.354 -1.310", "O -0.359 0.844 1.189", "W -0.454 -1.097 0.971", "O 0.257 -1.588 2.474", "O -2.161 -1.283 1.234", "O -0.951 -0.460 -1.271", "O -0.063 -2.720 -0.007", "O 1.685 -0.661 0.087", "H -0.937 0.508 -1.460", "H -0.343 -2.778 -0.934", "H 1.868 -1.104 -0.757", "H 1.983 0.270 -0.020", "H -1.828 -0.772 -1.550"], "saddle 1": ["O 2.134 -0.243 1.173", "W 1.946 -0.308 -0.599", "O 3.480 0.055 -1.374", "O 1.378 -2.020 -1.153", "O 0.738 0.911 -1.023", "W -1.251 1.483 1.062", "O -1.833 -0.048 0.463", "O -2.469 2.135 2.103", "O 0.253 1.244 2.128", "O -1.072 2.756 -0.329", "O -1.163 -2.500 -0.626", "H 0.413 -2.262 -0.985", "H 1.014 0.636 1.820", "H -0.414 2.420 -0.979", "H -1.700 -2.626 -1.424", "H -1.452 -1.633 -0.257"], "the products' complex": ["O 0.296 2.484 -0.433", "W 1.512 1.365 -1.091", "O 2.687 2.258 -2.037", "O 2.415 0.481 0.321", "O 0.696 0.185 -2.129", "W -1.132 -0.237 1.863", "O 0.577 -0.512 2.095", "O -1.961 -0.433 3.377", "O -1.811 -1.486 0.672", "O -1.414 1.502 1.260", "O -0.494 -2.125 -1.423", "H 1.831 0.054 0.999", "H -1.295 -1.762 -0.178", "H -0.770 1.912 0.586", "H -0.065 -1.283 -1.731", "H -1.072 -2.404 -2.151"]}, "run_times": ["search by a learned potential (OrbMol-v2) plus a model of solvation, 5 runs (5 to 16 atoms): 34 to 1,044 s each on 16 vCPUs (AMD EPYC).", "convergence of saddles, with the descents to their ends, by B3LYP-D4 in C-PCM water, in PySCF (16 atoms): 680 s on 8 vCPUs (Intel Xeon).", "relaxation of the lowest candidates by B3LYP-D4 in C-PCM water, in PySCF, 5 runs (11 to 16 atoms): 55 to 675 s each on 8 vCPUs (AMD EPYC, Intel Xeon).", "vibrations by B3LYP-D4 in C-PCM water, in PySCF, 6 runs (11 to 16 atoms): 156 to 604 s each on 16 vCPUs (AMD EPYC, Intel Xeon).", "def2-TZVPD single points in PySCF, in four functionals in SMD water, and in ωB97M-V also in C-PCM and a vacuum, 9 runs (3 to 16 atoms): 18 to 937 s each on 4 vCPUs (AMD EPYC).", "search by a learned potential (OrbMol-v2) plus a model of solvation, 3 runs (3 to 7 atoms): 10 to 234 s each on 4 vCPUs (AMD EPYC).", "relaxation of the lowest candidates by B3LYP-D4 in C-PCM water, in PySCF, 3 runs (3 to 7 atoms): 17 to 78 s each on 4 vCPUs (AMD EPYC).", "vibrations by B3LYP-D4 in C-PCM water, in PySCF, 3 runs (3 to 7 atoms): 7 to 67 s each on 4 vCPUs (AMD EPYC)."]}